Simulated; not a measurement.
{"formula": "PbV6O11", "space_group": "C2/m", "property": "magnetic ground state among collinear orders", "method": {"name": "r²SCAN+U (U = 1 eV on V)", "program": "dft", "known_error": "On oxides and halides with a U in our tests, it told rightly whether a magnet has a net moment or is an antiferromagnet in 158 of 184, missed measured ordered moments by 0.3 μB on average, and gave an order to 10 of 11 that really have none. Its competing phases and elements may have used any of our builds. Put on one zero, their energies agreed within 0.13 meV per atom in nine of ten, but about one magnetic run in fifty ended in another state."}, "notes": ["The moments are spins alone, and a site's is that within a sphere whose radius is about 0.4 of its atom's shortest bond.", "A label such as V5 counts that element's sites, in the structure's order.", "The values with spin–orbit coupling rest on a further run, with no atom moved and the spins started along c. All the others leave it out.", "The polarisation is averaged over about 0.1 eV.", "With a U, an order of the d orbitals can distort a crystal far more than it really does."], "caution": "Some of these results are doubtful; see the notes after them.", "structure": {"cell": {"a": 10.124, "b": 5.8, "c": 13.184, "beta": 90.24}, "sites": [["Pb", "4i", 0.1833, 0, 0.2494], ["V", "2a", 0, 0, 0], ["V", "2c", 0, 0, 0.5], ["V", "4e", 0.25, 0.25, 0], ["V", "4f", 0.25, 0.25, 0.5], ["V", "4i", 0.1636, 0, 0.7498], ["V", "4i", 0.4954, 0, 0.8531], ["V", "4i", 0.4968, 0, 0.6468], ["O", "4i", 0.1614, 0, 0.5852], ["O", "4i", 0.1712, 0, 0.915], ["O", "4i", 0.3241, 0, 0.4204], ["O", "4i", 0.3261, 0, 0.078], ["O", "4i", 0.3461, 0, 0.7484], ["O", "8j", 0.0752, 0.2837, 0.7509], ["O", "8j", 0.0847, 0.2375, 0.4215], ["O", "8j", 0.0894, 0.242, 0.0796]], "relaxed_in": "r²SCAN+U (U = 1 eV on V)", "starting_structure": "a calculated one from the Materials Project"}, "values": {"magnetic_order": "ferromagnetic", "kind_of_order_is_decided_in_this_method": true, "net_moment_μB_per_formula_unit": 10.0, "magnetisation_T": 0.6, "site_moments_μB": {"V5": 1.44, "V6": 1.43, "V7": 1.46, "V1": 1.44, "V4": 1.26, "V3": 1.07, "V2": 0.98, "O5": -0.03, "O6": -0.04, "O4": -0.04, "O7": -0.04, "O8": -0.05, "O3": -0.04}, "spin_polarisation_at_fermi_level_percent": 100, "whole_band_gap_of_the_insulating_spin_eV": 3.55, "with_spin_orbit": {"sizes_of_spin_moments_μB": {"V": {"from": 0.98, "to": 1.46}}, "net_spin_moment_μB_per_formula_unit": 9.99}, "without_it_on_the_same_k_points": {"sizes_of_spin_moments_μB": {"V": {"from": 0.98, "to": 1.46}}, "net_spin_moment_μB_per_formula_unit": 10.0}, "list_of_orders": [{"order": "parallel spins", "energy_meV_per_magnetic_atom": 0}, {"order": "spins opposed in none of the V6–V7 pairs at 2.72 Å, none of the V1–V3 pairs at 2.92 Å, all of the V2–V4 pairs at 2.92 Å, none of the V4–V7 pairs at 3.47 Å, none of the V5–V7 pairs at 3.62 Å and none at 3.64 Å", "energy_meV_per_magnetic_atom": 6.2}, {"order": "spins opposed in none of the V6–V7 pairs at 2.72 Å, all of the V1–V3 pairs at 2.92 Å, all of the V2–V4 pairs at 2.92 Å, none of the V4–V7 pairs at 3.47 Å, none of the V5–V7 pairs at 3.62 Å and none at 3.64 Å", "energy_meV_per_magnetic_atom": 9.6}, {"order": "spins opposed in all of the V6–V7 pairs at 2.72 Å, none of the V1–V3 pairs at 2.92 Å, none of the V2–V4 pairs at 2.92 Å, none of the V4–V7 pairs at 3.47 Å, all of the V5–V7 pairs at 3.62 Å and all at 3.64 Å", "energy_meV_per_magnetic_atom": 17.6}]}, "ground_state": {"method": "r²SCAN+U", "program": "dft", "energy_above_hull_meV_per_atom": 10}, "notes_on_the_results": {"notes": ["By their coarse meshes of k-points, the list's energies can be several meV off.", "The crystal's relaxation began in space group P6_3/mmc with 36 atoms in the primitive cell, and didn't keep that symmetry.", "This is the lowest state found from 56 collinear starts. The list's distances and energies, per V, are from rougher runs with fewer k-points, on the structure relaxed from parallel spins. With the two compared states relaxed and with the full k-points, the best other state lies 5.4 meV per V higher. The list leaves out further states, from +9.9 up.", "The electrons with a U may settle in several states, and this is the lowest that a search found in this cell. The orbitals with a U have less symmetry than the starting structure, and the atoms were free to follow. A run that starts from free atoms' orbitals, with high parallel spins, ends instead in another metallic state. That lies 7 meV per atom above the lowest state that a search of the orbitals finds, with both on a starting guess that a learned potential had relaxed and DFT hadn't.", "It is a half-metal, with its gap in the minority spin.", "The crystal comes out as a metal with its U, which suits insulators: a U favours moments, and an order of charges or orbitals that would open a gap can be missed."]}}